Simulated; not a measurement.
{"material": "amorphous SiO₂/largely crystalline HfO₂ with an oxide layer of 75% Zr and 25% Lu", "family": "dipole layers between amorphous silica and largely crystalline hafnia", "design": {"dopant": "Zr", "codopant": "Lu", "share": 25}, "added_cations_1e14_per_cm2": {"Lu": 1.81, "Zr": 5.44}, "method": "Learned potentials made this structure. NEP89 quenched the two films, and PET-MAD relaxed them, and then, with every mass set to 25 u, melted the middle of the stack at 5000 K, held it at 3200 K for 4.5 ps, cooled it to 1400 K in 9 ps and then to 100 K, and relaxed it. r²SCAN at 500 eV (PAW, Γ point, dipole correction) then relaxed it for up to 12 steps, towards 0.12 eV/Å. Atoms tagged 0 stayed where the potentials put them, and those tagged 2 moved as one body. The undoped stacks' and crystalline oxides' values were calculated beforehand in the DFT code, with the same PAW files. A threshold shift is the vacuum step of a blank, which is the same stack with a layer of HfO₂, less this stack's.", "check_against_measurements": "This method missed its check: for six elements, differences between mean shifts were 0.32 V off, where 0.25 was allowed and predicting no change gives 0.44. That supports a large change's direction, and not its size. The other quantities are unchecked. No measured shift was compared for Lu. No measured shift was compared for Zr.", "limits": "There is no silicon channel, gate metal or fixed charge, and the layer was put at the interface by hand. The potentials have no explicit long-range electrostatics. PET-MAD's energies favour large dipoles more than r²SCAN's do, so it probably exaggerates differences between layers. The slab's free faces can set its gap. The melt's height is fixed by an assumed volume for each oxide, which the added thickness mostly repeats.", "note": "This is one small glass. Its step scatters from glass to glass by 0.6 to 1.2 V, depending on the layer, so only the mean of many is a prediction. A state's shares are as the DFT code divides it among the atoms, and another division would give other shares.", "zero_of_the_shifts": "The blank only adds HfO₂ to HfO₂, which should shift nothing, yet its vacuum step lies 0.26 ± 0.05 V from that of the stack with no layer, for an unknown cause. So the zero of these shifts is unsure by about that much, and those from the blank were mostly more negative than the measured ones. This layer's mean shift is negative from the blank and positive from the stack with no layer, so the calculation doesn't show which way it moves a threshold.", "threshold_shift_of_all_cells_V": {"mean": -0.093, "standard_error": 0.061, "cells": 127, "mean_from_the_stack_with_no_layer": 0.165}, "r2SCAN": {"vacuum_step_hafnia_less_silica_eV": -1.434, "slab_gap_eV": 4.148, "highest_filled_state_shares": {"Si": 0.01, "O": 0.9, "Hf": 0.02, "Zr": 0.01, "Lu": 0.06}, "lowest_empty_state_shares": {"Si": 0.0, "O": 0.46, "Hf": 0.54, "Zr": 0.0, "Lu": 0.0}, "threshold_shift_V": -0.039, "largest_force_left_eV_per_angstrom": 0.102, "dopants": {"Lu": {"effective_coordination_number": 5.01, "oxygen_bond_angstrom": 2.187, "share_of_its_oxygens_on_Si": 0.42, "share_of_its_oxygens_on_Hf": 0.17}, "Zr": {"effective_coordination_number": 4.66, "oxygen_bond_angstrom": 2.05, "share_of_its_oxygens_on_Si": 0.5, "share_of_its_oxygens_on_Hf": 0.29}}, "Si_O_Si_bridges": 41, "oxygens_on_one_Si": 14, "O_O_bonds": 0}, "structure_from_the_learned_potentials": {"cell_angstrom": [10.5, 10.5, 29.0], "elements": "Si Si O O O O O Si O O Si O O O Si O O O Si O O Si Si O O O O Si O O O O Si O Si O Si O Si O O O O O Si O Si Si Si O O Si Si O O O O O O Si O O O O O Si O Si Si O Si O O O O Hf O Hf Hf Hf O O O O O O Hf Hf Hf O O O Hf Hf Hf O O O O O Hf O O O O Hf Hf O O Hf O Hf O O O Hf Hf O O O Hf Hf O O Hf O Hf Hf O Hf O Hf O O O O O O O O O O O O Zr O Zr Lu O Lu Zr O O Zr O O O O O Zr O Zr O O O O O", "tags": "00011101010000001100100100011011000111101101111110000000010110110001011022212212211211211212211211212222111122221212121212111122212211111111222211111111111111111111111", "positions_angstrom": [[7.484, 8.54, 6.091], [7.099, 0.85, 6.08], [1.597, 6.34, 5.749], [4.249, 1.949, 13.166], [3.663, 6.527, 11.213], [8.615, 0.774, 11.017], [4.735, 9.194, 8.758], [2.273, 7.37, 11.0], [6.748, 2.186, 5.214], [0.064, 10.08, 11.834], [2.865, 2.581, 6.216], [6.34, 3.605, 7.324], [8.898, 7.745, 6.138], [1.711, 3.65, 5.78], [1.023, 4.974, 6.391], [5.766, 0.5, 6.98], [2.931, 4.078, 12.13], [9.955, 2.768, 11.374], [5.43, 6.338, 5.855], [4.28, 2.982, 5.576], [6.74, 2.578, 11.036], [6.027, 9.98, 8.23], [9.657, 0.68, 7.91], [8.265, 0.986, 17.46], [5.428, 6.012, 7.47], [2.886, 7.628, 7.706], [1.308, 4.886, 7.993], [3.942, 4.913, 11.194], [1.171, 6.41, 10.344], [9.919, 5.189, 6.199], [6.625, 0.423, 9.375], [1.647, 1.929, 12.757], [6.574, 5.019, 8.107], [10.076, 2.051, 8.704], [5.82, 3.424, 5.783], [1.499, 3.194, 9.88], [7.037, 1.017, 10.79], [5.377, 4.658, 11.845], [1.285, 6.707, 16.272], [6.456, 7.503, 5.425], [3.505, 1.969, 10.621], [9.863, 4.639, 9.583], [7.07, 8.876, 7.639], [2.092, 7.956, 12.491], [6.764, 4.203, 11.181], [6.734, 4.818, 9.69], [8.053, 4.284, 13.833], [3.048, 2.434, 12.183], [9.415, 9.869, 10.655], [3.097, 2.569, 7.816], [2.08, 8.963, 5.62], [1.762, 10.338, 6.45], [2.645, 7.499, 6.101], [8.332, 1.097, 7.1], [2.472, 10.2, 7.894], [7.482, 9.965, 5.28], [10.321, 6.966, 8.15], [2.564, 8.674, 10.095], [4.007, 6.961, 5.412], [0.428, 5.752, 9.068], [4.055, 7.29, 14.759], [2.395, 1.121, 5.696], [9.702, 10.013, 9.055], [3.825, 4.364, 9.656], [0.201, 0.15, 6.78], [9.241, 6.435, 7.028], [7.943, 5.784, 7.72], [10.404, 3.115, 9.887], [3.154, 8.936, 8.628], [8.51, 8.624, 11.008], [2.998, 2.966, 9.393], [5.884, 4.93, 5.127], [5.586, 4.132, 21.856], [5.588, 7.633, 21.85], [8.113, 0.639, 22.05], [5.891, 4.178, 19.466], [8.11, 7.637, 22.047], [4.329, 0.632, 23.434], [4.642, 10.314, 20.015], [9.579, 4.135, 23.445], [2.859, 7.629, 22.041], [3.968, 4.554, 19.543], [8.378, 0.853, 13.969], [0.339, 0.645, 21.852], [9.245, 8.18, 13.879], [0.477, 7.919, 18.806], [4.331, 4.13, 23.439], [9.447, 7.611, 19.849], [3.923, 8.191, 16.443], [5.619, 2.384, 23.813], [1.93, 9.504, 20.278], [0.335, 4.133, 21.862], [9.579, 7.636, 23.434], [6.229, 7.531, 19.069], [7.847, 0.757, 19.323], [3.18, 2.378, 23.868], [8.11, 7.6, 18.367], [9.404, 5.597, 19.716], [0.371, 9.387, 23.796], [1.806, 5.423, 15.479], [1.748, 9.383, 22.329], [0.337, 7.631, 21.852], [2.863, 0.636, 22.043], [3.18, 9.38, 23.854], [6.631, 5.959, 20.287], [1.582, 0.7, 16.132], [2.947, 3.118, 18.665], [1.61, 2.446, 20.194], [8.43, 5.89, 23.867], [9.583, 0.636, 23.437], [5.59, 0.643, 21.854], [1.743, 2.383, 22.342], [6.87, 2.418, 20.153], [5.619, 9.384, 23.801], [1.13, 3.943, 18.122], [6.995, 5.885, 22.339], [0.522, 0.526, 19.691], [8.111, 4.136, 22.059], [0.817, 0.059, 14.35], [3.181, 5.885, 23.865], [2.253, 7.554, 19.504], [6.998, 9.387, 22.337], [7.909, 5.547, 14.855], [1.661, 5.862, 20.277], [4.749, 1.246, 17.094], [3.552, 1.147, 19.081], [4.328, 7.63, 23.429], [1.743, 5.88, 22.341], [8.432, 9.386, 23.865], [10.489, 3.962, 19.782], [0.37, 5.887, 23.813], [6.995, 2.386, 22.344], [2.826, 2.223, 16.684], [5.858, 0.317, 18.509], [6.716, 9.365, 20.203], [2.506, 7.066, 17.465], [1.365, 8.121, 15.468], [9.351, 9.878, 19.847], [6.06, 7.442, 12.531], [9.482, 3.481, 14.109], [8.431, 2.385, 23.873], [5.619, 5.884, 23.806], [0.371, 2.382, 23.816], [2.86, 4.132, 22.056], [0.519, 8.752, 13.668], [7.892, 4.66, 12.242], [10.186, 1.535, 12.899], [7.545, 8.831, 12.848], [5.38, 9.696, 13.985], [0.361, 4.037, 16.056], [5.986, 1.225, 13.73], [4.223, 8.437, 19.348], [5.651, 7.868, 17.185], [8.174, 5.774, 16.838], [6.179, 1.226, 15.748], [10.492, 1.927, 15.855], [6.535, 5.413, 17.925], [3.497, 10.158, 16.381], [6.353, 0.169, 11.965], [8.373, 1.99, 15.764], [6.986, 3.109, 14.261], [4.452, 8.176, 13.105], [0.914, 0.165, 17.83], [5.041, 3.008, 17.928], [9.579, 2.107, 19.637], [10.264, 6.218, 16.705], [8.757, 3.866, 16.831]]}, "structure_after_r2SCAN": {"cell_angstrom": [10.5, 10.5, 29.0], "elements": "Si Si O O O O O Si O O Si O O O Si O O O Si O O Si Si O O O O Si O O O O Si O Si O Si O Si O O O O O Si O Si Si Si O O Si Si O O O O O O Si O O O O O Si O Si Si O Si O O O O Hf O Hf Hf Hf O O O O O O Hf Hf Hf O O O Hf Hf Hf O O O O O Hf O O O O Hf Hf O O Hf O Hf O O O Hf Hf O O O Hf Hf O O Hf O Hf Hf O Hf O Hf O O O O O O O O O O O O Zr O Zr Lu O Lu Zr O O Zr O O O O O Zr O Zr O O O O O", "tags": "00011101010000001100100100011011000111101101111110000000010110110001011022212212211211211212211211212222111122221212121212111122212211111111222211111111111111111111111", "positions_angstrom": [[7.484, 8.54, 6.091], [7.099, 0.85, 6.08], [1.597, 6.34, 5.749], [3.974, 1.748, 13.154], [3.592, 6.391, 11.216], [8.534, 0.658, 11.098], [4.735, 9.194, 8.758], [2.244, 7.29, 10.959], [6.748, 2.186, 5.214], [-0.086, 9.789, 11.743], [2.865, 2.581, 6.216], [6.34, 3.605, 7.324], [8.898, 7.745, 6.138], [1.711, 3.65, 5.78], [1.023, 4.974, 6.391], [5.766, 0.5, 6.98], [2.829, 3.93, 12.137], [9.844, 2.674, 11.352], [5.43, 6.338, 5.855], [4.28, 2.982, 5.576], [6.712, 2.558, 10.902], [6.027, 9.98, 8.23], [9.657, 0.68, 7.91], [7.868, 0.296, 17.368], [5.428, 6.012, 7.47], [2.886, 7.628, 7.706], [1.308, 4.886, 7.993], [3.864, 4.771, 11.231], [1.107, 6.366, 10.342], [9.919, 5.189, 6.199], [6.674, 0.424, 9.329], [1.421, 1.736, 12.671], [6.574, 5.019, 8.107], [10.076, 2.051, 8.704], [5.82, 3.424, 5.783], [1.44, 3.23, 9.889], [6.971, 0.993, 10.775], [5.304, 4.534, 11.863], [0.847, 6.214, 16.143], [6.456, 7.503, 5.425], [3.332, 1.834, 10.586], [9.809, 4.617, 9.572], [7.07, 8.876, 7.639], [2.044, 7.845, 12.455], [6.703, 4.162, 11.165], [6.695, 4.85, 9.703], [7.866, 3.946, 13.834], [2.831, 2.275, 12.14], [9.251, 9.724, 10.586], [3.097, 2.569, 7.816], [2.08, 8.963, 5.62], [1.762, 10.338, 6.45], [2.645, 7.499, 6.101], [8.332, 1.097, 7.1], [2.472, 10.2, 7.894], [7.482, 9.965, 5.28], [10.321, 6.966, 8.15], [2.587, 8.601, 10.091], [4.007, 6.961, 5.412], [0.385, 5.715, 9.054], [3.811, 6.913, 14.631], [2.395, 1.121, 5.696], [9.617, 9.997, 9.028], [3.802, 4.253, 9.688], [0.201, 0.15, 6.78], [9.241, 6.435, 7.028], [7.943, 5.784, 7.72], [10.347, 3.097, 9.91], [3.154, 8.936, 8.628], [8.212, 8.573, 10.852], [2.923, 2.905, 9.391], [5.884, 4.93, 5.127], [4.99, 3.423, 21.756], [4.992, 6.924, 21.75], [7.517, -0.07, 21.95], [5.373, 3.512, 19.403], [7.514, 6.928, 21.947], [3.733, -0.077, 23.334], [4.185, 9.66, 19.873], [8.983, 3.426, 23.346], [2.263, 6.92, 21.941], [3.453, 3.943, 19.461], [8.155, 0.419, 13.928], [-0.257, -0.064, 21.752], [9.055, 7.842, 13.638], [-0.038, 7.229, 18.718], [3.735, 3.421, 23.339], [8.95, 6.948, 19.77], [3.44, 7.6, 16.368], [5.023, 1.675, 23.713], [1.337, 8.791, 20.187], [-0.261, 3.424, 21.762], [8.983, 6.926, 23.334], [5.69, 6.845, 18.986], [7.368, 0.08, 19.215], [2.584, 1.669, 23.768], [7.584, 6.98, 18.321], [8.854, 4.905, 19.38], [-0.225, 8.678, 23.696], [1.411, 4.971, 15.315], [1.152, 8.674, 22.229], [-0.259, 6.922, 21.752], [2.267, -0.074, 21.943], [2.584, 8.671, 23.754], [6.12, 5.276, 20.214], [1.202, 0.127, 16.093], [2.472, 2.458, 18.601], [1.084, 1.75, 20.089], [7.834, 5.181, 23.767], [8.987, -0.073, 23.337], [4.994, -0.066, 21.754], [1.147, 1.674, 22.242], [6.321, 1.706, 20.066], [5.023, 8.674, 23.701], [0.691, 3.31, 18.043], [6.399, 5.176, 22.239], [0.016, -0.152, 19.585], [7.515, 3.427, 21.959], [0.601, -0.278, 14.211], [2.585, 5.176, 23.765], [1.735, 6.86, 19.419], [6.402, 8.678, 22.238], [7.645, 5.091, 14.96], [1.05, 5.169, 20.176], [4.371, 0.666, 16.961], [3.084, 0.492, 18.992], [3.732, 6.921, 23.329], [1.147, 5.171, 22.241], [7.836, 8.677, 23.765], [9.974, 3.296, 19.637], [-0.226, 5.178, 23.713], [6.399, 1.677, 22.244], [2.424, 1.637, 16.615], [5.409, -0.34, 18.356], [6.168, 8.68, 20.105], [2.025, 6.476, 17.382], [1.02, 7.664, 15.391], [8.835, 9.184, 19.737], [5.976, 7.271, 12.484], [9.286, 3.099, 14.059], [7.835, 1.676, 23.773], [5.023, 5.175, 23.706], [-0.225, 1.673, 23.716], [2.264, 3.422, 21.956], [0.325, 8.42, 13.53], [7.804, 4.508, 12.294], [9.97, 1.302, 12.809], [7.378, 8.759, 12.794], [5.212, 9.477, 13.87], [0.025, 3.529, 15.956], [5.695, 1.015, 13.668], [3.689, 7.787, 19.265], [5.136, 7.201, 17.13], [7.813, 5.155, 16.968], [5.849, 0.931, 15.702], [10.15, 1.396, 15.853], [6.062, 4.75, 17.872], [3.131, 9.585, 16.289], [6.168, 0.144, 11.861], [8.074, 1.426, 15.773], [6.79, 2.743, 14.094], [4.326, 7.907, 13.068], [0.465, -0.496, 17.742], [4.564, 2.371, 17.901], [9.063, 1.434, 19.537], [9.878, 5.684, 16.614], [8.428, 3.245, 16.828]]}, "run_times": ["melt and quench of 2 cells with the learned potential PET-MAD, 64 runs (167 atoms): 2,313 to 8,141 s each on 4 vCPUs (AMD EPYC, Intel Xeon).", "r²SCAN relaxation, 128 runs (167 atoms): 123 to 738 s each on 16 vCPUs (AMD EPYC, Intel Xeon).", "HSE06 single point, 4 runs (167 atoms): 659 to 696 s each on 16 vCPUs (AMD EPYC)."]}